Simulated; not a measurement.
{"formula": "RbYbO2", "space_group": "R-3m", "property": "phonon spectrum", "method": {"name": "harmonic phonons by finite displacements in r²SCAN", "program": "The DFT code for the forces and phonopy 4.13 for the interpolation, with our own scripts for the force constants and sums", "known_error": "In our tests of r²SCAN on magnetic insulators, mostly with a U, the highest optical frequency at Γ, without any longitudinal shift, was typically 1% from the measured one and at worst 35% (17 crystals), and the entropy, which lacks the spins' part, up to 22% too low (4)."}, "notes": ["The force constants are from frozen waves at 8 distinct wavevectors, on a superlattice that is at least 13 Å across.", "The LO–TO splitting is from Born charges and ε∞ found by perturbation theory with PBEsol+U, on the crystal as relaxed in PBEsol+U, with a U of 5.4 eV on Yb, so the longitudinal modes and the highest frequency are less sure than the rest.", "The optical frequencies at Γ are without the shift of the longitudinal modes.", "The sums over the modes are given whether or not the crystal survives to each temperature, and leave out anharmonicity, thermal expansion and the spins' part.", "An instability between the calculated wavevectors could be missed, as could a weak one to a uniform strain.", "The Debye temperature is that of a Debye spectrum with the same mean frequency, and can lie far from the usual one, which rests on the sound waves.", "The dispersion's lines are in the reciprocal axes of the conventional cell, and run from Γ up to the wave that doubles the primitive cell. A point with * is interpolated, which is least sure for the lowest branches, and can make a real mode imaginary. At ζ = 0 the longitudinal modes have their shift for that direction.", "Wavevectors q are in the reciprocal axes of the conventional cell.", "The values leave out spin–orbit coupling.", "The remaining notes are on the crystal's structure and ground state.", "r²SCAN binds trivalent Yb too weakly, by about 0.6 eV for each Yb atom beyond its usual error, and divalent YbCl₂ by 0.4, in our tests against measurement. It also puts Yb's filled 4f levels too high, which narrows the gap of a compound of divalent Yb or closes it.", "Beside the open 4f shell of trivalent Ce, Eu or Yb, the gap in r²SCAN usually opens at the 4f levels, and was 4 to 8 times too narrow in our tests on five oxides.", "With spin–orbit coupling a gap in r²SCAN is usually too narrow, so it needn't be nearer the real one than the gap without.", "r²SCAN can choose the wrong magnetic order, or give one to a crystal that really has none."], "caution": "The crystal's structure or ground state is in some doubt; see the notes after the results.", "values": {"has_imaginary_modes": false, "highest_frequency_cm-1": 499, "optical_frequencies_at_gamma_cm-1": [71, 71, 147, 254, 254, 338, 344, 344, 485], "highest_longitudinal_frequency_at_gamma_cm-1": 489, "frequencies_at_zone_boundary_cm-1": {"q = (0, 0, 3/2)": [42, 42, 60, 60, 95, 143, 258, 258, 340, 340, 477, 488], "q = (0, 1/2, 1)": [81, 88, 106, 112, 144, 196, 306, 313, 331, 336, 385, 498], "q = (1/2, 0, 1/2)": [82, 100, 112, 113, 136, 193, 317, 323, 327, 336, 392, 487]}, "dispersion_cm-1": {"(ζ, 0, 0)": {"ζ = 0": [0, 0, 0, 71, 72, 147, 254, 338, 344, 344, 485, 489], "ζ = 3/8*": [78, 83, 107, 126, 130, 179, 304, 305, 334, 362, 390, 492], "ζ = 3/4": [70, 73, 89, 109, 123, 148, 283, 290, 340, 364, 429, 485], "ζ = 9/8*": [55, 65, 69, 85, 87, 138, 266, 310, 336, 339, 464, 484], "ζ = 3/2": [81, 88, 106, 112, 144, 196, 306, 313, 331, 336, 385, 498]}, "(ζ, ζ, 0)": {"ζ = 0": [0, 0, 0, 71, 72, 147, 254, 338, 344, 344, 485, 489], "ζ = 1/6*": [67, 76, 105, 114, 134, 150, 289, 297, 346, 384, 399, 491], "ζ = 1/4": [87, 98, 120, 125, 138, 178, 294, 320, 350, 369, 383, 481], "ζ = 1/3*": [95, 102, 116, 125, 168, 169, 313, 320, 322, 384, 395, 471], "ζ = 1/2": [81, 88, 106, 112, 144, 196, 306, 313, 331, 336, 385, 498]}, "(0, 0, ζ)": {"ζ = 0": [0, 0, 0, 71, 71, 173, 254, 254, 344, 344, 479, 485], "ζ = 3/8*": [14, 14, 31, 70, 70, 170, 255, 255, 343, 343, 479, 486], "ζ = 3/4*": [27, 27, 60, 67, 67, 161, 256, 256, 342, 342, 478, 487], "ζ = 9/8*": [38, 38, 63, 63, 84, 150, 258, 258, 341, 341, 477, 487], "ζ = 3/2": [42, 42, 60, 60, 95, 143, 258, 258, 340, 340, 477, 488]}}, "density_of_states": {"bin_width_cm-1": 25, "percent_of_modes": [0, 1, 5, 15, 12, 10, 2, 4, 0, 0, 1, 7, 9, 10, 5, 6, 2, 1, 1, 8]}, "mean_frequency_cm-1": 239, "mean_frequency_by_element_cm-1": {"Rb": 102, "Yb": 134, "O": 359}, "debye_temperature_of_the_mean_frequency_K": 458, "widest_gap_cm-1": 58, "branch_groups": [{"branches": 6, "range_cm-1": [0, 196], "kinetic_energy_percent": {"Rb": 50, "Yb": 47}}, {"branches": 6, "range_cm-1": [254, 499], "kinetic_energy_percent": {"O": 97}}], "zero_point_energy_meV_per_atom": 44.4, "vibrational_free_energy_meV_per_atom": {"50 K": 44, "100 K": 41, "200 K": 26, "298 K": 1, "600 K": -115, "1000 K": -326}, "vibrational_entropy_J_per_K_mol_atoms": {"50 K": 2.9, "100 K": 9.1, "200 K": 19.9, "298 K": 28.1, "600 K": 44.3, "1000 K": 56.7}, "isochoric_heat_capacity_J_per_K_mol_atoms": {"50 K": 6.0, "100 K": 12.1, "200 K": 19.0, "298 K": 21.8, "600 K": 24.1, "1000 K": 24.6}, "isochoric_specific_heat_at_298_K_J_per_g_K": 0.3, "mean_on_site_force_constant_N_per_m": {"Rb": 57, "Yb": 226, "O": 127}, "rms_displacement_along_one_axis_at_298_K_Å": {"Rb": 0.102, "Yb": 0.066, "O": 0.08}, "rms_displacement_along_one_axis_at_0_K_Å": {"Rb": 0.046, "Yb": 0.03, "O": 0.057}, "rms_displacement_by_axis_at_298_K_Å": {"Rb": {"c": 0.099, "perpendicular to c": 0.104}, "Yb": {"c": 0.074, "perpendicular to c": 0.061}, "O": {"c": 0.083, "perpendicular to c": 0.078}}}, "structure": {"cell": {"a": 3.426, "c": 19.375}, "sites": [["Rb", "3a", 0, 0, 0], ["Yb", "3b", 0, 0, 0.5], ["O", "6c", 0, 0, 0.2244]], "relaxed_in": "r²SCAN", "starting_structure": "a measured one from the Crystallography Open Database"}, "ground_state": {"method": "r²SCAN", "program": "dft", "energy_above_hull_meV_per_atom": 0, "magnetic_order": "ferromagnetic", "kind_of_order_is_decided_in_this_method": false}, "notes_on_the_results": {"notes": ["The zone's boundary is listed only where a wave doubles the cell. The softest mode there has 88% of its kinetic energy on Yb and 12% on O, and moves the atoms mostly perpendicular to c. Yb moves furthest.", "The forces are those of its calculated ferromagnetic order at 0 K.", "The remaining notes are on the crystal's structure and ground state.", "The magnetic order is undecided, since the lowest states are too close to rank with confidence."]}, "run_times": {"this_property": ["r²SCAN single point (4 atoms, 864 k-points, spin-polarised): 32 s on 4 vCPUs (AMD EPYC).", "r²SCAN single point, 33 runs (spin-polarised): from 58 s (4 atoms, 864 k-points) to 24 min (16 atoms, 216 k-points) on 16 vCPUs (AMD EPYC), summing to 3.9 h.", "PBEsol+U single point, 5 runs (4 atoms, spin-polarised): from 3 s (100 k-points, light settings) to 15 s (722 k-points) on 4 vCPUs (AMD EPYC), summing to 33 s.", "PBEsol+U search for the lowest filling of the orbitals, 2 runs (4 atoms, 49 k-points, spin-polarised, light settings): 2 to 10 s each on 4 vCPUs (AMD EPYC).", "PBEsol+U relaxation (4 atoms, 196 k-points, spin-polarised, 5 steps): 21 s on 4 vCPUs (AMD EPYC).", "PBEsol+U single point with band energies, 3 runs (4 atoms, 722 k-points, spin-polarised): from 11 s (bands at 7 k-points) to 22 s (bands at 100 k-points) on 4 vCPUs (AMD EPYC), summing to 45 s.", "PBEsol+U DFPT permittivity and Born charges with their ground state (4 atoms, 256 k-points, 256-point k-mesh for the field's response in a reduced basis, 864-point k-mesh for the sum of the electric susceptibility, spin-polarised): 1.9 min on 4 vCPUs (AMD EPYC).", "phonopy, phonon spectrum and thermal properties from given force constants (4 atoms): 3 s on 4 vCPUs (AMD EPYC).", "phonopy, phonon density of states from given force constants (4 atoms): 3 s on 4 vCPUs (AMD EPYC).", "phonopy, phonon dispersion from given force constants (4 atoms): 2 s on 4 vCPUs (AMD EPYC).", "Together these used 62 vCPU-hours."]}}